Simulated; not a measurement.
{"formula": "La2Zn7In", "space_group": "P-4m2", "property": "orbital make-up of the electronic states", "method": {"name": "r²SCAN, with Löwdin's projections of the states", "program": "our DFT code", "known_error": "In our tests on 61 crystals, our DFT code and VASP agreed within 0.05 eV on a centre and 1 point on a share nine times in ten, but another choice of orbitals often changes a share by 10 to 60% of itself, and typically moves a centre by 0.1 eV, or by 0.3 for an early metal's d and 0.7 for a metal's p."}, "notes": ["Our DFT code projects the states on free atoms' orbitals, made orthogonal by Löwdin's method, and our own script averages over energy, so counts and shares are approximate.", "A shell's centre is the mean energy of the middle 80% of its filled states, over all its element's atoms, and its marks are the means around their 10% and 90% points. Its count includes its share of the bonds, so a formally empty shell has one too.", "In our tests against measurement (in arXiv:1505.05245 and arXiv:2007.11150), r²SCAN put the d states of Zn and Cd 1.6 to 3.2 eV too high.", "Energies are from the Fermi level, and states are counted down to −12 eV, or −17 for La 5d, Zn 3d, In 5s and In 5p. A shell may have gaps between its marks, so its centre is a mean and needn't be a level. Weight in a distant band can pull a mark far out, and the centre too.", "Densities of states are of both spins, and are converged to about 5%, except beside narrow peaks and in dips. Those at the Fermi level are averaged over about 0.1 eV, so beside a steep edge they take in its tail.", "The rest of the states lies in shells that aren't named, such as most elements' outer s, or in no orbital, as between the atoms. Most metals' empty p shells aren't projected on, so their neighbours' counts and shares take in part of that weight.", "The d shell of La is wide enough to take in part of the neighbours' states, so its weight in the filled states and at the Fermi level can be too high.", "The f shell of La is empty in the free atom, so its count is mixed in from other states, and its weight in the filled states and at the Fermi level depends much on the projection.", "These states are calculated without spin–orbit coupling, which would split In 5p."], "values": {"filled_shells": {"La 5d": {"electrons_per_atom": 2.8, "centre_eV": -1.78, "lower_mark_eV": -5.9, "upper_mark_eV": -0.2}, "La 4f": {"electrons_per_atom": 0.2, "centre_eV": -1.36, "lower_mark_eV": -4.9, "upper_mark_eV": -0.2}, "Zn 3d": {"electrons_per_atom": 10.0, "centre_eV": -7.25, "lower_mark_eV": -7.7, "upper_mark_eV": -6.7}, "In 5s": {"electrons_per_atom": 1.4, "centre_eV": -5.72, "lower_mark_eV": -8.4, "upper_mark_eV": -2.2}, "In 5p": {"electrons_per_atom": 3.1, "centre_eV": -2.46, "lower_mark_eV": -6.5, "upper_mark_eV": -0.4}}, "states_at_the_fermi_level_per_eV_per_atom": 0.56, "mean_states_per_eV_per_atom_in_ranges_from_the_fermi_level": {"−1.5 to 0 eV": 0.54, "−0.3 to 0 eV": 0.66, "0 to 0.3 eV": 0.45, "0 to 1.5 eV": 0.33}, "shares_at_the_fermi_level_percent": {"La 5d": 53, "In 5p": 8, "La 4f": 4, "Zn 3d": 2, "the rest": 34}, "states_at_the_fermi_level_per_eV_per_atom_of_its_element": {"La 5d": 1.48, "La 4f": 0.1, "Zn 3d": 0.012, "In 5s": 0.024, "In 5p": 0.43}}, "structure": {"cell": {"a": 4.361, "c": 10.607}, "sites": [["La", "2g", 0, 0.5, 0.2388], ["Zn", "1a", 0, 0, 0], ["Zn", "1b", 0.5, 0.5, 0], ["Zn", "1c", 0.5, 0.5, 0.5], ["Zn", "2g", 0, 0.5, 0.6457], ["Zn", "2g", 0, 0.5, 0.8773], ["In", "1d", 0, 0, 0.5]], "relaxed_in": "r²SCAN", "starting_structure": "a calculated one from the Alexandria database"}, "ground_state": {"method": "r²SCAN", "program": "our DFT code", "energy_above_hull_meV_per_atom": 7, "magnetic_order": "none"}, "notes_on_the_results": {"notes": ["Within 1.5 eV of the Fermi level the density of states, per eV and atom and averaged over about 0.1 eV, is highest (0.74) at −0.30 eV. It stays above half of that from −1.23 to +0.28 eV. Within 1.5 eV of the Fermi level it is lowest (0.23) at the upper end of that range."]}, "run_times": {"this_property": ["Our DFT code, r²SCAN single point with density of states (10 atoms, 256 k-points, 1,575-point k-mesh for the density of states): 26 s on 16 vCPUs (AMD EPYC)."]}}